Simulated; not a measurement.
{"formula": "Bi3InS6", "space_group": "Cmc2_1", "property": "Seebeck coefficient against doping and temperature", "of": {"carriers": "electrons"}, "method": {"name": "Boltzmann equation at a constant relaxation time, on r²SCAN's bands with spin–orbit coupling and without rVV10", "program": "The DFT code and BoltzTraP2 26.3.1", "known_error": "In our only tests with gaps over 1 eV in r²SCAN, on three oxides and TiCoSb, whose gaps reach 2.2 eV, it fell short of all 14 measured coefficients, typically by a third. Our checks add no k-points between the lines that a note describes, so a value can occasionally be off by several times what they show, above all where many bands cross near an edge, as in a supercell."}, "notes": ["Each mass is that of one parabolic band with as many electrons and the same conductivity or Seebeck coefficient. Those are of the electrons alone, and count the undoped crystal's own among them.", "The values without an axis are for grains of all orientations side by side.", "While one sign of carrier conducts, the coefficient depends on how the relaxation time changes with energy, and not on its length. The second set of values has scattering in proportion to the density of states, which in doped crystals missed measurements by more, nearly always falling short, and sometimes had the wrong sign.", "The highest power factor is sought among the dopings of 10¹⁷ to 10²¹ per cm³ that give the coefficient the carriers' own sign, and leave the Fermi level within 0.5 eV of the gap.", "Doping only moves the Fermi level in the static crystal's bands, which is crude at 10²¹ per cm³. Phonon drag and polarons are left out, and whether the crystal can be so doped or so heated isn't calculated.", "The remaining notes are on the crystal's structure and ground state.", "Without spin–orbit coupling, the gap in r²SCAN+rVV10 of a compound of Pb, Bi or Po can be far wider than the real one, as it is in PbTe and Bi₂Te₃.", "With spin–orbit coupling a gap in r²SCAN+rVV10 is usually too narrow, so it needn't be nearer the real one than the gap without."], "caution": "Some of these results are doubtful; see the notes after them.", "values": {"net_doping_per_cm3": [1e+18, 1e+19, 1e+20, 1e+21], "seebeck_coefficient_microvolt_per_K": {"300 K": [-560, -363, -181, -49], "600 K": [-654, -456, -262, -89], "900 K": [-548, -498, -304, -116]}, "seebeck_coefficient_with_scattering_by_density_of_states_microvolt_per_K": {"300 K": [-493, -297, -118, -53], "600 K": [-604, -407, -219, -84], "900 K": [-620, -466, -273, -102]}, "seebeck_coefficient_by_axis_microvolt_per_K": {"a": {"300 K": [-550, -353, -170, -76], "600 K": [-664, -466, -275, -123], "900 K": [-447, -519, -328, -144]}, "b": {"300 K": [-538, -341, -154, -32], "600 K": [-623, -425, -231, -72], "900 K": [-591, -475, -280, -109]}, "c": {"300 K": [-591, -394, -214, -43], "600 K": [-671, -472, -275, -75], "900 K": [-597, -498, -301, -97]}}, "conductivity_over_relaxation_time_1e18_per_ohm_m_s": {"300 K": [0.024, 0.24, 2.1, 14], "600 K": [0.018, 0.18, 1.7, 14], "900 K": [0.02, 0.15, 1.5, 13]}, "conductivity_over_relaxation_time_by_axis_1e18_per_ohm_m_s": {"a": {"300 K": [0.02, 0.19, 1.7, 11], "600 K": [0.014, 0.14, 1.4, 13], "900 K": [0.018, 0.13, 1.3, 13]}, "b": {"300 K": [0.027, 0.27, 2.3, 9.2], "600 K": [0.016, 0.16, 1.5, 8.7], "900 K": [0.015, 0.12, 1.2, 8.4]}, "c": {"300 K": [0.025, 0.25, 2.5, 22], "600 K": [0.023, 0.23, 2.3, 20], "900 K": [0.025, 0.21, 2.0, 17]}}, "undoped_seebeck_coefficient_microvolt_per_K": {"600 K": -145, "900 K": -114}, "undoped_seebeck_coefficient_with_scattering_by_density_of_states_microvolt_per_K": {"600 K": -781, "900 K": -530}, "undoped_seebeck_coefficient_by_axis_microvolt_per_K": {"a": {"600 K": 311, "900 K": 164}, "b": {"600 K": -552, "900 K": -342}, "c": {"600 K": -392, "900 K": -290}}, "undoped_conductivity_over_relaxation_time_1e18_per_ohm_m_s": {"600 K": 0.00016, "900 K": 0.011}, "undoped_conductivity_over_relaxation_time_by_axis_1e18_per_ohm_m_s": {"a": {"600 K": 0.0002, "900 K": 0.014}, "b": {"600 K": 0.00011, "900 K": 0.007}, "c": {"600 K": 0.00018, "900 K": 0.013}}, "undoped_carriers_of_each_sign_per_cm3": {"600 K": 5300000000000000.0, "900 K": 4.3e+17}, "fermi_level_above_the_conduction_band_bottom_eV": {"300 K": [-0.1, -0.04, 0.03, 0.16], "600 K": [-0.27, -0.15, -0.03, 0.16], "900 K": [-0.45, -0.28, -0.1, 0.14]}, "conductivity_mass_in_electron_masses": {"300 K": [1.2, 1.2, 1.3, 2.0], "600 K": [1.6, 1.6, 1.6, 2.1], "900 K": [1.8, 1.8, 1.9, 2.2]}, "seebeck_mass_in_electron_masses": {"300 K": [1.7, 1.7, 1.8, 1.7], "600 K": [1.7, 1.7, 1.7, 1.6], "900 K": [1.6, 1.6, 1.6, 1.4]}, "highest_power_factor_over_relaxation_time_1e10_W_per_m_K2_s": {"300 K": 7.3, "600 K": 15, "900 K": 20}, "doping_at_that_power_factor_per_cm3": {"300 K": 2e+20, "600 K": 3e+20, "900 K": 5e+20}, "seebeck_coefficient_at_that_power_factor_microvolt_per_K": {"300 K": -146, "600 K": -169, "900 K": -177}, "gap_of_these_bands_eV": 1.18}, "structure": {"cell": {"a": 11.064, "b": 13.673, "c": 6.662}, "sites": [["Bi", "4a", 0, 0.0997, 0], ["Bi", "8b", 0.1879, 0.3968, 0.0693], ["In", "4a", 0, 0.3024, 0.6058], ["S", "4a", 0, 0.2775, 0.2459], ["S", "4a", 0, 0.4632, 0.7747], ["S", "8b", 0.1617, 0.03, 0.2828], ["S", "8b", 0.1707, 0.2299, 0.7981]], "relaxed_in": "r²SCAN+rVV10", "starting_structure": "a calculated one from the Alexandria database"}, "ground_state": {"method": "r²SCAN+rVV10", "program": "dft", "energy_above_hull_meV_per_atom": 61, "magnetic_order": "none"}, "notes_on_the_results": {"notes": ["The undoped crystal's own electrons and holes change the coefficient by 10 μV/K or more up to 10¹⁸ per cm³ at 900 K, and the second set's often at heavier doping and lower temperature too. Those values hang on the gap, and on giving electrons and holes the same relaxation time. r²SCAN usually makes a gap too narrow. HSE06 gives these bands a gap of 1.46 eV.", "The bands have a gap of 1.18 eV, against a gap of 1.76 eV without spin–orbit coupling.", "Within 0.3 eV of their bottom, the conduction bands have minima at a point near k = (0.5, 0, 0.15) (4 valleys, in one spin–orbit branch), at a point near k = (0, 0.38, 0.15) (4 valleys, in one spin–orbit branch, 0.15 eV higher), at a point near k = (0, 0.13, 0) (2 valleys, in one spin–orbit branch, 0.23 eV higher), at the zone-boundary point k = (0, 0, 0.5) (one valley, in one spin–orbit branch, 0.29 eV higher) and further off at other points. Here k is in the reciprocal axes of the conventional cell. Valleys with a barrier of under 15 meV between them count as one. Where the coupling parts the spins, a valley that is named for a point may lie beside it. Where two bands cross, the interpolation can make the crossing look like a valley.", "The sums count the calculated bands' states within 1.2 eV of the band edges, with BoltzTraP2's limit on the Fermi function's argument (fd._FD_XMAX) set to 60. For the second set, our script finds the mean squared velocity at each energy in bins of 0.005 meV, on up to eight randomly shifted k-meshes.", "BoltzTraP2 interpolated the bands from 3,436 k-points that symmetry leaves distinct, and misses further points near the edges by about 1 meV. The crystal's lattice planes lie up to 8.6 Å apart, so each k-point near a band edge was put on a line of 16 across the zone, at right angles to those planes. As a check, the sums were repeated with lines of half as many, with other random shifts. That changes the given tables of Seebeck coefficients and conductivities by 1% or less, with a coefficient's size taken as at least 86 μV/K and at most 500.", "The undoped values hang on the gap, and the coefficient above all on the assumption that electrons and holes have the same relaxation time. At 600 K they hold only for a perfect crystal, since a real one's defects can outnumber so few carriers. At 300 K so few carriers cross the gap that they aren't given."]}, "run_times": {"this_property": ["r²SCAN single point, 2 runs (20 atoms): 11 s (16 k-points) and 32 s (90 k-points) on 4 vCPUs (AMD EPYC).", "r²SCAN single point with band energies, 2 runs (20 atoms, 16 k-points, bands at 50 k-points): 15 to 20 s each on 16 vCPUs (AMD EPYC).", "r²SCAN+SOC single point with band energies, 3 runs (20 atoms, 16 k-points): from 71 s (bands at 24 k-points) to 3.1 min (bands at 147 k-points) on 16 vCPUs, summing to 6.9 min.", "r²SCAN+SOC single point with band energies, 15 runs (20 atoms, 16 k-points): from 3.5 min to 11 min (both of those: bands at 207 k-points) on 16 vCPUs (Intel Xeon), summing to 1.8 h.", "BoltzTraP2, band interpolation and Boltzmann transport, 2 runs (20 atoms, 36 bands): 32 s (1,600 irreducible k-points) and 2.6 min (3,436 irreducible k-points) on 4 vCPUs.", "BoltzTraP2, band interpolation and search for valleys (20 atoms, 36 bands, 336 irreducible k-points): 4 s on 4 vCPUs (AMD EPYC).", "Together these used 32 vCPU-hours."]}}